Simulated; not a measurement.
{"formula": "La2Ni4Si3P", "space_group": "P4mm", "property": "Bader charges", "method": {"name": "r²SCAN, with Bader's analysis of the density", "program": "our DFT code", "known_error": "In our tests on over 100 crystals, our DFT code's and VASP's mean charges of an element differed by 0.01 e in the median, and by about 0.3 e at most, in perchlorates, where our DFT code's match a calculation with all the electrons."}, "notes": ["Sites are numbered by element in the order of the structure's list, and are given only where an element's atoms differ by 0.05 e or more.", "A Bader charge is not an oxidation state: in a salt it's usually smaller, and in an alloy it also counts how the atoms share the space.", "Our own script averages the atoms' charges, and gives any maximum of the density on a bond between two like atoms of a non-metal or metalloid to those atoms.", "Electrons between the atoms, as in an electride, count as an atom's unless the density has a maximum there."], "values": {"mean_charges_e": {"La": 1.53, "Ni": -0.38, "Si": -0.2, "P": -0.95}, "charges_of_unlike_sites_e": {"Ni1": -0.23, "Ni2": -0.52, "Si1": -0.3, "Si2": -0.25, "Si3": -0.05}, "mean_basin_volumes_Å3": {"La": 19.7, "Ni": 13.5, "Si": 16.2, "P": 18.2}}, "structure": {"cell": {"a": 4.073, "c": 9.659}, "sites": [["La", "1a", 0, 0, 0], ["La", "1b", 0.5, 0.5, 0.4937], ["Ni", "2c", 0.5, 0, 0.2425], ["Ni", "2c", 0.5, 0, 0.7483], ["Si", "1a", 0, 0, 0.3634], ["Si", "1a", 0, 0, 0.6305], ["Si", "1b", 0.5, 0.5, 0.8598], ["P", "1b", 0.5, 0.5, 0.1289]], "relaxed_in": "r²SCAN", "starting_structure": "a calculated one, made by putting other elements into a structure from the Materials Project or the Crystallography Open Database and relaxing it with the learned potential PET-OMat"}, "ground_state": {"method": "r²SCAN", "program": "our DFT code", "energy_above_hull_meV_per_atom": 67, "magnetic_order": "none"}, "run_times": {"this_property": ["Our DFT code, r²SCAN single point with Bader charges (10 atoms, 576 k-points): 52 s on 4 vCPUs (AMD EPYC)."]}}